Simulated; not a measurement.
{"formula": "Cu6SnWSe8", "space_group": "F-43m", "property": "elastic stiffness", "method": {"name": "r²SCAN, from the stresses under strains of about 1% with the atoms relaxed, at 0 K", "program": "dft", "known_error": "In our tests of r²SCAN on semiconductors and insulators without moments, the bulk modulus was typically 6% from the measured one (167 crystals), and the shear modulus 4%, mostly too high (57)."}, "notes": ["The constants are the independent ones, in Voigt's notation.", "The first three moduli are a polycrystal's, as Hill's means of Reuss's and Voigt's bounds, and they give the sound speeds and the Debye temperature. The hydrostatic bulk modulus is a single crystal's, in the limit of zero pressure. The minimum conductivity is Cahill's estimate of what vibrations alone would carry in the same solid fully disordered, at high temperature, and isn't the crystal's.", "An elastically stable crystal can still have unstable vibrations.", "The values leave out spin–orbit coupling.", "The remaining notes are on the crystal's structure and ground state.", "r²SCAN puts Cu's and Ag's filled d levels too high, so such a compound's gap is typically 0.6 to 1.1 eV too narrow, and can close."], "caution": "The crystal's structure or ground state is in some doubt; see the notes after the results.", "values": {"bulk_modulus_GPa": 53.0, "shear_modulus_GPa": 22.2, "young_modulus_GPa": 58.3, "poisson_ratio": 0.32, "elastically_stable": true, "elastic_constants_GPa": {"C11": 73.2, "C12": 42.9, "C44": 28.6}, "density_g_per_cm3": 6.07, "hydrostatic_bulk_modulus_GPa": 53.0, "bulk_modulus_bounds_GPa": [53.0, 53.0], "shear_modulus_bounds_GPa": [21.1, 23.2], "universal_anisotropy_index": 0.5, "bulk_over_shear_modulus": 2.39, "young_moduli_along_x_y_z_GPa": [41.5, 41.5, 41.5], "linear_compressibilities_along_x_y_z_per_TPa": [6.29, 6.29, 6.29], "longitudinal_sound_speed_km_per_s": 3.69, "transverse_sound_speed_km_per_s": 1.91, "mean_sound_speed_km_per_s": 2.14, "debye_temperature_K": 226, "minimum_lattice_thermal_conductivity_W_per_m_K": 0.52}, "structure": {"cell": {"a": 11.293}, "sites": [["Cu", "24f", 0.2468, 0, 0], ["Sn", "4c", 0.25, 0.25, 0.25], ["W", "4a", 0, 0, 0], ["Se", "16e", 0.3816, 0.3816, 0.3816], ["Se", "16e", 0.8775, 0.8775, 0.8775]], "relaxed_in": "r²SCAN", "starting_structure": "a calculated one from the Open Quantum Materials Database"}, "ground_state": {"method": "r²SCAN", "program": "dft", "energy_above_hull_meV_per_atom": 0, "magnetic_order": "none"}, "notes_on_the_results": {"notes": ["The remaining notes are on the crystal's structure and ground state.", "The ground state's band edges weren't searched for again with spin–orbit coupling, so its gap with that may be too wide."]}, "run_times": {"this_property": ["r²SCAN relaxation in a fixed cell for the elastic constants, 2 runs (16 atoms, 8×8×8 k-mesh, 6 steps): 5.0 to 5.6 min each on 16 vCPUs (AMD EPYC)."]}}